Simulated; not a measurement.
{"material": "amorphous Si₄O₅N₂", "nominal_atomic_percent": {"N": 18.18, "O": 45.45, "Si": 36.36}, "how_its_cells_were_made": "The learned potential PET-MAD-S 1.6 cooled 6 melts of about 99 atoms (starting temperature 4000 to 4500 K) at 88 to 99 K/ps, with its pressure corrected to DFT's, to 45% of their starting temperature, and then to 300 K in a few ps. VASP, in r²SCAN+rVV10 without spin, then relaxed each glass's atoms and volume at 0 K. Springs kept the hot anions from pairing. So fast a quench leaves more disorder than a real glass has, and the composition may really crystallise or unmix.", "cell": "Number 4 of 6. One cell's values scatter about the glass's.", "atoms_in_the_cell": {"N": 18, "O": 45, "Si": 36}, "structure": {"method": "A learned potential's quench, last relaxed in r²SCAN+rVV10 by our DFT code.", "cubic_cell_side_angstrom": 11.088, "positions_angstrom": {"N": [[8.43, 6.71, 7.5], [6.07, 3.7, 3.88], [10.48, 9.78, 2.19], [3.68, 3.42, 8.24], [6.3, 4.9, 1.34], [10.2, 2.0, 4.76], [10.91, 4.84, 4.74], [6.16, 5.61, 6.0], [5.57, 7.88, 1.23], [4.78, 8.02, 6.26], [4.35, 1.56, 6.1], [8.36, 4.12, 5.78], [10.58, 7.02, 2.9], [3.98, 5.49, 4.77], [3.82, 6.26, 7.75], [5.9, 1.46, 7.97], [1.7, 0.13, 1.36], [8.45, 3.1, 3.39]], "O": [[9.82, 1.74, 10.55], [4.22, 1.31, 1.08], [10.29, 4.19, 9.98], [10.84, 0.45, 8.39], [0.8, 0.2, 3.78], [10.39, 1.43, 2.08], [1.84, 6.86, 4.13], [5.13, 9.12, 3.74], [7.78, 2.91, 9.51], [3.87, 5.97, 2.18], [5.99, 10.65, 1.81], [10.08, 7.88, 0.4], [10.88, 10.7, 6.01], [6.12, 6.4, 3.43], [5.96, 10.43, 5.94], [7.74, 5.98, 10.22], [1.47, 8.37, 1.28], [8.37, 6.33, 1.85], [8.59, 3.96, 0.68], [8.46, 0.2, 3.21], [10.07, 10.21, 10.36], [3.64, 9.89, 1.72], [2.42, 9.82, 10.29], [10.73, 4.48, 7.48], [8.25, 0.43, 8.9], [1.77, 1.37, 5.74], [3.4, 10.25, 5.35], [6.03, 7.43, 8.73], [10.22, 8.93, 7.74], [1.65, 4.9, 2.84], [8.52, 6.48, 4.71], [3.35, 0.64, 8.56], [6.67, 2.11, 1.72], [6.29, 0.92, 10.56], [7.09, 1.64, 5.47], [8.32, 8.6, 3.26], [1.66, 5.06, 9.14], [8.18, 9.71, 0.91], [8.26, 8.41, 9.63], [1.98, 4.9, 6.56], [1.64, 9.82, 7.81], [3.38, 1.02, 3.55], [10.64, 6.62, 9.01], [11.07, 6.83, 6.45], [4.08, 9.15, 8.61]], "Si": [[0.45, 5.26, 6.3], [9.1, 9.01, 10.85], [7.57, 7.08, 9.01], [9.11, 3.19, 10.41], [10.08, 7.32, 7.65], [10.99, 8.21, 1.71], [4.63, 7.78, 7.99], [8.84, 7.05, 3.23], [7.86, 5.8, 6.09], [4.16, 1.93, 7.84], [7.78, 5.41, 0.65], [0.28, 0.13, 2.27], [9.32, 1.59, 3.29], [7.02, 1.46, 9.21], [5.81, 0.95, 0.99], [3.22, 0.51, 2.05], [7.31, 3.1, 4.88], [0.06, 5.07, 8.97], [2.24, 9.69, 0.76], [0.34, 0.87, 5.17], [0.1, 10.21, 7.5], [9.73, 0.47, 9.55], [4.83, 9.42, 5.31], [2.86, 4.8, 8.01], [2.88, 10.21, 8.78], [5.62, 5.23, 4.42], [9.7, 3.66, 4.77], [5.91, 0.92, 6.35], [2.93, 5.78, 3.47], [5.25, 9.21, 2.11], [5.44, 6.39, 1.93], [4.53, 6.32, 6.18], [6.85, 3.57, 2.34], [0.57, 5.91, 3.59], [8.77, 9.9, 2.41], [3.19, 0.78, 5.18]]}}, "density": {"method": "The volume that VASP's r²SCAN+rVV10 gave after the learned potential's quench.", "known_error": "It was 4% from the measured density (root mean square) in 45 oxide glasses and dense films.", "g_per_cm3": 2.42}, "thermal_conductivity": {"method": "Calculated by the harmonic theory of Allen and Feldman, in r²SCAN+rVV10 without spin, by our plane-wave PAW DFT code. That relaxed the cell's atoms again at its volume, to 0.003 eV/Å, and found its force constants by perturbation theory, at 500 eV and Γ. They were interpolated to 4×4×4 wavevectors, with the long-ranged forces of the Born charges. A mode's diffusivity sums its couplings to the others by the heat flux, and we gave that sum's delta function a Gaussian's standard deviation of 1.7 meV, which is four spacings of the lower half of the modes. The modes have Bose–Einstein statistics, and the structure is frozen at every temperature. Anharmonicity, the long free paths of sound waves, any electrons' heat and a film's interfaces are left out.", "known_error": "It usually reads low, and it failed its check on films. For about 55 bulk oxide glasses at room temperature, it gave a median 0.8 of the measured value, and 0.65 to 1.1 for eight in ten. About a quarter of those were measured as diffusivities, which we multiplied by our own heat capacities. For 19 oxide and nitride films the median was 0.8 too, but that range was 0.5 to 1.6, and it predicted the changes between one laboratory's films no better than assuming none. In–Zn and In–Ga–Zn oxides read 0.45 to 0.75, and no oxide of Hf or Zr could be checked. Other temperatures are nearly unchecked, and the cold values can be much lower still, as Si₃N₄'s was at 100 K.", "at_300_k_w_per_m_k": 0.973, "along_x_y_and_z_at_300_k_w_per_m_k": [1.01, 0.987, 0.923], "by_temperature_w_per_m_k": {"100 K": 0.43, "150 K": 0.633, "200 K": 0.78, "250 K": 0.889, "300 K": 0.973, "400 K": 1.09, "500 K": 1.16, "600 K": 1.21}}, "dielectric_response": {"method": "Perturbation theory in r²SCAN+rVV10 by our DFT code, on a shifted 2×2×2 mesh, with the ions' part from the harmonic modes at Γ. One soft mode can dominate that part in a cell.", "known_error": "These weren't themselves checked against measurements. In 356 oxide cells both constants were a median 2% above those of a method in VASP, whose static constant erred by about 25% against measured oxides. That one was 1.6 to 1.8 times too high for five of nine films with much La or Zr, and only 0.4 to 0.6 of the four highest measured constants, those of Nb₂O₅, SrTa₂O₆, LaLuO₃ and a bismuth borate.", "electronic_dielectric_constant": 2.57, "static_dielectric_constant": 4.73, "mean_born_charges_e": {"N": -2.03, "O": -1.72, "Si": 3.16}}, "run_times": ["r²SCAN+rVV10 relaxation, perturbation theory with a field and Allen–Feldman sums in our DFT code (99 atoms): 346 s on 16 vCPUs (AMD EPYC)."]}